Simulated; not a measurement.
{"step": "SiBr3I* → SiBr2I* + Br*", "face": "C54-TiSi₂(131)", "about": "Part of a network of reactions for the thermal atomic layer deposition of TiSi2 on itself. The slab was cut from the crystal at rev-vdW-DF2's lattice (a = 4.805, b = 8.267, c = 8.541 Å), and is 7.5 Å thick, with its lowest 50% of atoms held and Si and Ti outermost. In rev-vdW-DF2 its surface energy is 10% above that of the lowest face that was tried, (111), at chemical potentials midway between those of the film's equilibria with its two neighbouring solids. In rev-vdW-DF2's tests of this slab with Cl, CO and an adatom, a finer k-mesh than the energies' moved an energy of adsorption by up to 0.01 eV (0.8%), a wider cell (where the site was the same) by 0.008 eV (0.5%), and more held layers by 0.01 eV (0.7%), where the percentages are of those energies' mean size. By rev-vdW-DF2's static energies this ending would take up more Si even at the film's Si-poor limit, so a lone fragment here binds to a face that would probably be partly covered. The film is taken to be this form of the crystal, though it may grow in another, or be amorphous.", "method": "Plane-wave PAW DFT in our DFT code. rev-vdW-DF2 made the structures and vibrations, from starts that learned potentials proposed, and r²SCAN+rVV10, optB88-vdW and RPBE are single points on those structures. optB88-vdW is close kin to rev-vdW-DF2, so their agreement shows little, and RPBE has no dispersion, so it binds large fragments too weakly. A star marks what is adsorbed. Each fragment is alone in its cell on a clean face, where a film that grows is crowded and rough. Energies are electronic, with no zero-point energy unless they say so. The slab is Ti24Si48, with its lowest 36 atoms held, in a cell of 1.11 nm² by 25 Å, with a dipole correction. Its k-mesh is 2×2 shifted for structures and 3×3 shifted for energies, which are extrapolated from a Gaussian smearing of 0.2 eV. Each energy had a search for lower electronic states. rev-vdW-DF2's also tested for a magnet, and the other methods have spin only where it found one. Wavenumbers are with the slab held still, so by the reduced mass the stretch of a bond to one of its atoms is too low, by up to about half where that atom is much the lighter. Reactants and products are each at their lowest found, and apart, from runs that aren't among those timed here. For a metal complex that any cycle doses, a whole silane, H2, O2, O3 and N2O, that is only among the forms in which it lands from the gas. Free molecules and solids were relaxed in rev-vdW-DF2 too, in cells and meshes of their own, and each method has one cutoff for them and the slab. Atoms count as bonded within 1.22 times the sum of their covalent radii plus 0.1 Å, and hollows of different stacking aren't told apart.", "search": "The learned potential PET-MAD began 18 scans and 40 guesses with the bonds half made, and refined the lowest, which it also tried at 24 other places. Another learned potential climbed from 32 copies of the lowest tops. DFT tried 3 of the lowest paths, and a lower one may exist. Moves between sites and conformers are taken to be faster than the step. One calculator jumped between all these structures, which is the likely cause of any warning on its trajectory's energy.", "known_errors": ["Against 15 barriers of small molecules on Ru, Rh, Ir and NiAl, derived from measurements (three are those of functionals that match molecular beams, one of them RPBE), the mean absolute error was 0.41 eV (46% of the mean size) in rev-vdW-DF2, 0.50 (55%) in r²SCAN+rVV10, 0.35 (39%) in optB88-vdW and 0.16 (18%) in RPBE. On average rev-vdW-DF2 put the 7 from the gas 0.56 eV (77%) too low, the 5 splittings on the surface 0.29 eV (31%) too low and the 3 recombinations 0.28 eV (22%) too high. In rev-vdW-DF2, 29 differences between them of over 0.2 eV (0.87 on average) were 58% off, and 86% had the right sign. So rev-vdW-DF2 missed our pass mark (0.2 eV and 25%, with differences under 50% off and 85% right in sign). RPBE met it. Trends between faces are barely tested. No measured case had a halogen, a precursor or a large ligand, or was on Mo or a silicide.", "A random 162 steps were searched again on PET-MAD alone, about three times as hard and from another seed. In rev-vdW-DF2 its top was over 0.1 eV lower (about 14% of a typical barrier) in 24, and that much higher in 11. Only 10 of the lower ones were converged saddles that lead to the products, and those were at most 0.5 eV lower.", "As a test of the program alone, VASP made r²SCAN+rVV10 single points on the same structures for 1099 steps of smaller fragments without spin. Its barriers differed from our DFT code's by a mean 0.004 eV (0.6% of their mean size), and by at most 0.03."], "outcome": "On the lowest proposed path DFT found no saddle, and its start relaxed straight to the products. The top is no stationary point: DFT relaxed it with its reacting coordinates held where PET-MAD's path was highest, and with springs on any other bond within the adsorbate that was about to part.", "reaction_energy_eV": {"rev-vdW-DF2": -1.54, "r²SCAN+rVV10": -1.6, "optB88-vdW": -1.53, "RPBE": -1.52, "range": "0.08 eV, 5% of their mean size (0.07 eV without RPBE)", "signs": "agree"}, "in_rev-vdW-DF2": {"apart": {"SiBr3I*": "Si to 1 Ti; Br to 1 Ti; I to 2 Ti", "Br*": "Br to 1 Ti", "SiBr2I*": "Si to 1 Si and 2 Ti; Br to 1 Ti; I to 1 Ti"}, "along_the_path": {"top": {"eV_against_the_top_on_the_structures_mesh": 0.0, "parting_Br1–Si2_Å": 2.76, "bonded": "Br to 1 Ti (×2); Si to 1 Si and 1 Ti; I to 1 Si and 1 Ti"}, "after": {"eV_against_the_top_on_the_structures_mesh": -0.34, "parting_Br1–Si2_Å": 3.95, "bonded": "Br to 1 Ti (×2); Si to 1 Si; I to 1 Ti"}}, "at_the_top": {"bonds_to_the_slab_Å": {"Br1–Ti(s)": [2.52], "Si2–Ti(s)": [2.68], "Si2–Si(s)": [2.7], "Br3–Ti(s)": [2.54], "I5–Si(s)": [2.85], "I5–Ti(s)": [3.04]}, "own_bonds_Å": {"Br1–Si2": 2.76, "Si2–Br3": 2.55, "Si2–Br4": 2.29, "Si2–I5": 3.0}, "bader_charge_e": -1.09, "bader_charges_e": {"Br1": -0.52, "Si2": 0.89, "Br3": -0.53, "Br4": -0.59, "I5": -0.34}, "work_function_eV": {"clean": 4.38, "with_it": 4.91}, "d_band_centre_of_the_bonded_atoms_when_clean_eV": 1.04, "largest_move_of_a_slab_atom_Å": 0.22, "wavenumbers_cm-1": "15i 30 35 46 53 69 77 90 97 114 123 143 172 214 363", "structure_Å": "Br1 0.00 0.00 2.58; Si2 -0.24 -2.67 1.92; Br3 -2.75 -2.43 2.32; Br4 -0.08 -3.73 3.94; I5 2.76 -2.67 2.12; Ti(s) 0.14 0.06 0.07; Ti(s) 1.09 -2.91 -0.41; Si(s) -1.01 -4.33 -0.06; Ti(s) -3.48 -3.15 -0.01; Si(s) 2.66 -0.95 -0.16"}}, "notes": ["Another path has a saddle in rev-vdW-DF2, at +0.29 eV from this top.", "Past the top further bonds part, to give SiBrI* + 2 Br*, so the path doesn't end at the equation's products, and any backward rate follows only from detailed balance.", "In rev-vdW-DF2, r²SCAN+rVV10, optB88-vdW, RPBE the top lies below the reactants or the products, so the barrier is at least the rise to the higher of those."], "doubts": ["Some of these results are doubtful; see the notes after them."], "notes_on_the_results": {"doubts": ["On PET-MAD the molecule broke as it landed in 85 of 112 tries, so it probably also has a faster way to split than this one."]}, "run_times": ["a search for a fragment's poses with the learned potential PET-MAD (77 atoms): 908 s on 16 vCPUs (Intel Xeon).", "a search for a step's saddles with the learned potential PET-MAD (77 atoms): 948 s on 16 vCPUs (Intel Xeon).", "rev-vdW-DF2 search for a saddle and its ends in our DFT code, with the learned potential PET-MAD choosing the steps, 2 runs (77 atoms): 224 to 1,011 s each on 16 vCPUs (AMD EPYC).", "rev-vdW-DF2 relaxation of a slab in our DFT code (72 atoms): 31 s on 16 vCPUs (AMD EPYC).", "rev-vdW-DF2 single point on a slab in our DFT code, with a search for lower electronic states, 3 runs (72 to 77 atoms): 14 to 822 s each on 16 vCPUs (AMD EPYC, Intel Xeon).", "r²SCAN+rVV10 single point on a slab in our DFT code, with a search for lower electronic states, 2 runs (72 to 77 atoms): 104 to 113 s each on 16 vCPUs (AMD EPYC).", "optB88-vdW single point on a slab in our DFT code, with a search for lower electronic states, 2 runs (72 to 77 atoms): 31 to 34 s each on 16 vCPUs (AMD EPYC).", "RPBE single point on a slab in our DFT code, with a search for lower electronic states, 2 runs (72 to 77 atoms): 40 to 57 s each on 16 vCPUs (Intel Xeon).", "searches for saddles and their ends with a learned potential, and not DFT (77 atoms): 20 s on one shared H100.", "rev-vdW-DF2 force constants of an adsorbate by finite differences in our DFT code (77 atoms): 226 s on 16 vCPUs (AMD EPYC)."]}